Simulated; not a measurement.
{"formula": "LiTlS", "space_group": "P4/nmm", "property": "point defect", "of": {"defect": "F on S's site"}, "method": {"name": "HSE06 supercell at one k-point, with the atoms held where r²SCAN+rVV10 left them after a search in PBEsol, and corrected for its size", "program": "VASP 6.6.1, with our DFT code for the band gap and the permittivities, and pydefect 0.10.1 for the correction"}, "notes": ["Charges from +1 to −1 were calculated, in a supercell of 48 atoms whose images lie 11.1 Å apart. There, at one mean-value k-point, away from Γ, VASP relaxed nine defect structures with PBEsol, and then, with r²SCAN+rVV10, the best at each charge that the defect held. A relaxation stops, often at its first step in the second functional, once it is predicted to gain under 4 meV more in the first or 8 meV in the second, and that gain is counted. One that runs out of steps may have up to 50 meV left. The size correction (after Kumagai and Oba) uses a static permittivity of 12 to 83 by axis.", "Only the nearest neighbours are listed, so longer bonds may be left out.", "A shallow level's depth isn't the hybrid's own, since the model takes its mass and permittivity from the study in r²SCAN.", "The remaining notes are on the crystal's structure and ground state.", "The gap in r²SCAN+rVV10 is typically 20 to 30% too narrow, by our tests.", "With spin–orbit coupling a gap in r²SCAN+rVV10 is usually too narrow, so it needn't be nearer the real one than the gap without."], "caution": "Some of these results are doubtful; see the notes after them.", "values": {"host_band_gap_eV": 1.51, "stable_charges": [1, 0], "transition_levels": [{"charges": "+1/0", "above_valence_band_eV": 1.51, "below_conduction_band_eV": 0.0, "kind": "shallow donor"}]}, "structure": {"origin_choice": 2, "cell": {"a": 3.919, "c": 8.35}, "sites": [["Li", "2a", 0.75, 0.25, 0], ["Tl", "2c", 0.25, 0.25, 0.3427], ["S", "2c", 0.25, 0.25, 0.8288]], "relaxed_in": "r²SCAN+rVV10", "starting_structure": "a calculated one, made by putting other elements into a structure from the Materials Project or the Crystallography Open Database and relaxing it with the learned potential PET-OMat"}, "ground_state": {"method": "r²SCAN+rVV10", "program": "our DFT code", "energy_above_hull_meV_per_atom": 34, "magnetic_order": "none"}, "notes_on_the_results": {"notes": ["VASP then ran HSE06 on two of the defect's structures and on the perfect cell, with the atoms held. Those are the states that were stable in r²SCAN or might become so, and the hybrid hasn't tested any other charge. The valence-band top is the perfect cell's highest level, moved by r²SCAN's step from its k-point to the true top, and the gap of 1.5 eV is HSE06's by our DFT code. These values leave out spin–orbit coupling, which narrows the ground state's gap by 0.15 eV.", "As the Fermi level rises through the gap, the defect's charge goes from +1 to 0. (+1/0) is shallow: no deeper state of its electron was found, and a hydrogen-like model with a calculated band mass of 0.28 free-electron masses binds it by under 0.01 eV. No negative state was found to be stable in the gap.", "Counting from the valence-band top, the study from r²SCAN+rVV10's energies, in the same gap, has (+1/0) shallow, under 0.01 eV from the conduction-band bottom by a hydrogen-like model.", "At a charge of +1, it has 4 Li at 1.91 Å, where S had 4 Li at 2.43 Å and 4 Tl at 3.12 Å (of which 4 Tl are now 3.85 to 3.91 Å away), and lies 1.0 Å off the site.", "At a charge of −1 the extra electrons spread widely from each of the search's usual starting structures that settled in PBEsol, whose conduction band lies too low. So three distorted starting structures were relaxed again at a k-point where that band lies 0.09 eV higher. The lowest structure that kept those electrons localised gave no such state back at the usual k-point, with its atoms held. A DX centre isn't ruled out."], "on_the_method": {"known_error": "Twenty donors' levels were 0.13 eV from measured ones on average, but the eight deeper than 0.1 eV were 0.3 off and the worst 1.2."}}, "run_times": {"this_property": ["Our DFT code, r²SCAN single point, 2 runs (6 atoms): 5 s (64 k-points) and 7 s (294 k-points) on 4 vCPUs (Intel Xeon).", "Our DFT code, r²SCAN single point with band energies, 4 runs (6 atoms): from 5 s (64 k-points, bands at 20 k-points) to 8 s (64 k-points, bands at 64 k-points) on 4 vCPUs (Intel Xeon), summing to 24 s.", "Our DFT code, HSE06 single point with band energies (6 atoms, 128 k-points, bands at 4 k-points): 35 s on 16 vCPUs (Intel Xeon).", "Our DFT code, r²SCAN DFPT Γ-point phonons, permittivity and Born charges with their ground state (6 atoms, 128 k-points, further k-points of its own for the field's response): 31 s on 16 vCPUs (Intel Xeon).", "Our DFT code, r²SCAN DFPT Γ-point phonons with their ground state (6 atoms, 432 k-points): 33 s on 16 vCPUs (Intel Xeon).", "pydefect, finite-size charge corrections, 10 runs: 2 to 4 s each on 4 vCPUs (AMD EPYC), summing to 31 s.", "Its runs, timed or not, include those on the perfect crystal, and the semilocal search for the defect's structures."]}}